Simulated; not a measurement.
{"formula": "AgCrSe2", "space_group": "R3m", "property": "surface energy and band edges", "of": {"face": "(1 0 -1 4)", "terminations": ["half a plane of Ag, with Se at 1.43 Å beneath it as cut", "half a plane of Ag, with Se at 0.92 Å beneath it as cut"]}, "method": {"name": "r²SCAN on a slab, with HSE06 for the band edges that are marked so", "program": "dft", "known_error": "Magnets with a gap are untested, and on ten faces of other crystals ionisation energies were on average 0.8 eV too low in r²SCAN and 0.4 eV off in HSE06, and up to 1.7 and 1.1 too low."}, "notes": ["Those differ slightly, which adds to the error of any difference between the runs, and can by itself fail a check.", "The slab was started in the crystal's magnetic order, and no other was tried at the face.", "The band edges are the crystal's own, and leave out the face's states in the gap, which either side may hold.", "The moments are sizes, for each element's outermost atoms, however deep those lie. Each is within a sphere whose radius is about 0.4 of its atom's shortest bond, so a change in that bond at the face changes the value by that alone.", "The cut leaves half of one plane on each side, and a face that ends in a whole plane can have very different values.", "The cut breaks 6.5 Ag–Se (2.53 to 2.78 Å) and 6.5 Cr–Se (2.52 to 2.58 Å) bonds per nm², for the two new faces together.", "The slab's two sides differ, so its energy and stress are their means, and any pair of numbers is in the order of the terminations.", "The slab's atoms weren't shaken in DFT, so any distortion that orders the orbitals at the face may have been missed. In our tests with a U on six faces whose ions have a choice of orbitals, shaking lowered two surface energies, by 12 and 23%.", "The slab is bare and stoichiometric. A learned potential (PET-OMat) chose its cut and starting positions, from which r²SCAN relaxed it, with its middle held. A reconstruction may have been missed.", "The remaining notes are on the crystal's structure and ground state.", "r²SCAN can choose the wrong magnetic order, or give one to a crystal that really has none."], "caution": "Some of these results are doubtful; see the notes after them.", "values": {"mean_surface_energy_J_per_m2": 0.43, "ionisation_energy_eV": [5.23, 5.55], "electron_affinity_eV": [4.4, 4.72], "ionisation_energy_hse06_eV": [5.4, 5.74], "electron_affinity_hse06_eV": [4.15, 4.5], "empty_surface_states_below_conduction_bottom_eV": 0.31, "mean_tensile_surface_stress_averaged_over_directions_N_per_m": 0.6, "outer_atoms_move_out_from_slab_middle_A": [{"Ag": -1.59}, {"Ag": -1.22}], "moment_within_spheres_of_topmost_atoms_μB": [{"Cr": 2.92}, {"Cr": 2.93}], "their_moment_within_spheres_in_the_crystal_μB": [{"Cr": 2.93}, {"Cr": 2.93}]}, "structure": {"cell": {"a": 3.729, "c": 21.108}, "sites": [["Ag", "3a", 0, 0, 0], ["Cr", "3a", 0, 0, 0.1511], ["Se", "3a", 0, 0, 0.417], ["Se", "3a", 0, 0, 0.8801]], "relaxed_in": "r²SCAN", "starting_structure": "a measured one from the Crystallography Open Database", "slab": {"atoms": 96, "thickness_A": 16.5, "surface_cell": {"a": 7.46, "b": 16.5, "gamma": 90.0}}}, "ground_state": {"method": "r²SCAN", "program": "dft", "energy_above_hull_meV_per_atom": 0, "magnetic_order": "antiferromagnetic"}, "notes_on_the_results": {"notes": ["Relaxing forms new Ag–Se bonds of 2.53 Å in place of severed ones.", "It moves Ag atoms by up to 2.7 Å, so the values are of a face that has rearranged, and may no longer end as it was cut.", "The surface stress isn't converged with thickness: a thinner slab gives 0.8 N/m.", "Another cut of this face, which the learned potential puts about as low or lower, wasn't calculated to the end or failed a check.", "The remaining notes are on the crystal's structure and ground state.", "Learned potentials relaxed some other structures of this formula and put them higher, and DFT didn't calculate them, so one may still be lower.", "Without a U, the gap in r²SCAN of a compound with moments on an open d shell can be several times too narrow."]}, "run_times": {"this_property": ["The learned potential PET-OMat, first guess at the structure, which DFT may not use (8 atoms): 16 s on 4 vCPUs (Intel Xeon).", "The learned potential PET-OMat, screening and relaxations of candidate slabs, 4 runs (at most 96 atoms): from 45 s (1 face) to 3.9 min (12 faces) on 16 vCPUs, summing to 8.0 min.", "r²SCAN single point, 25 runs (spin-polarised): from 22 s (8 atoms, 208 k-points) to 7.0 min (64 atoms, 45 k-points, cell with vacuum) on 16 vCPUs (AMD EPYC), summing to 67 min.", "r²SCAN single point, 4 runs (spin-polarised): from 36 s (8 atoms, 176 k-points) to 4.8 min (8 atoms, 1,440 k-points) on 4 vCPUs, summing to 7.8 min.", "r²SCAN relaxation in a fixed cell, 8 runs (spin-polarised, cell with vacuum): from 32 s (16 atoms, 24 k-points, 4 steps) to 8.4 min (64 atoms, 20 k-points, 8 steps) on 16 vCPUs, summing to 34 min.", "r²SCAN single point with band energies (96 atoms, 8 k-points, bands at 17 k-points, spin-polarised, cell with vacuum): 13 min on 16 vCPUs (AMD EPYC).", "r²SCAN single point with band energies, 2 runs (8 atoms, bands at 1 k-point, spin-polarised): 10 s (49 k-points) and 16 s (128 k-points) on 4 vCPUs (AMD EPYC).", "HSE06 single point with band energies (8 atoms, 49 k-points, bands at 3 k-points, spin-polarised): 42 s on 16 vCPUs (AMD EPYC).", "PBEsol+U single point, 6 runs (8 atoms, 16 k-points, spin-polarised): 3 to 11 s each on 4 vCPUs, summing to 38 s.", "PBEsol+U search for the lowest filling of the orbitals (8 atoms, 16 k-points, spin-polarised, light settings): 5 s on 4 vCPUs (Intel Xeon 6975P-C).", "HSE06 single point with band energies (8 atoms, 49 k-points, bands at 3 k-points, spin-polarised): 1.9 min on 16 vCPUs (AMD EPYC).", "HSE06 single point (64 atoms, 3 k-points, spin-polarised, cell with vacuum): 3.2 h on 32 vCPUs (Intel Xeon).", "HSE06 single point (16 atoms, 24 k-points, spin-polarised, cell with vacuum): 43 min on 16 vCPUs (AMD EPYC).", "Together these used 147 vCPU-hours.", "These runs were for 7 cuts of its faces together."]}}